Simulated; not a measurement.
{"formula": "Y6In5Sn", "space_group": "Immm", "property": "plasma frequency and Fermi velocity", "method": {"name": "r²SCAN", "program": "The DFT code and BoltzTraP2 26.3.1", "known_error": "In our tests on 28 metals, its plasma frequencies missed the measured ones by 13% in the median and were mostly too high, most of all in the magnets Fe and FeSn, at 1.7 and 2.6 times the measured."}, "notes": ["BoltzTraP2 interpolated the bands from 5617 irreducible k-points. The sums over the Fermi surface are at 300 K, without spin–orbit coupling. The plasma frequency is Drude's, unscreened. All electrons are taken to have one mean free path λ, which isn't calculated. Correlations that make electrons heavier are left out."], "values": {"plasma_frequency_eV": 3.68, "rms_fermi_velocity_1e5_m_per_s": 5.2, "resistivity_times_mean_free_path_1e-16_ohm_m2": 22.0, "lowest_plasma_frequency_eV": 3.47, "highest_plasma_frequency_eV": 3.88, "resistivity_times_mean_free_path_along_best_axis_1e-16_ohm_m2": 19.8, "resistivity_times_mean_free_path_along_worst_axis_1e-16_ohm_m2": 24.1}, "structure": {"cell": {"a": 5.343, "b": 7.435, "c": 16.041}, "sites": [["Y", "4g", 0, 0.2533, 0], ["Y", "8l", 0, 0.248, 0.335], ["In", "2b", 0, 0.5, 0.5], ["In", "4i", 0, 0, 0.1661], ["In", "4j", 0.5, 0, 0.3281], ["Sn", "2c", 0.5, 0.5, 0]], "relaxed_in": "r²SCAN", "starting_structure": "a calculated one from the Alexandria database"}, "ground_state": {"method": "r²SCAN", "program": "dft", "energy_above_hull_meV_per_atom": 80, "magnetic_order": "none"}, "notes_on_the_results": {"notes": ["The plasma frequency is 3.88 eV along a, 3.67 along b and 3.47 along c, with a root mean square of 3.68. On their own k-mesh, these sums have 0.51 states per eV and atom at the Fermi level.", "The resistivity times λ is 19.8 × 10⁻¹⁶ Ω m² along a, 22.6 along b and 24.1 along c, with a harmonic mean of 22.0."]}, "run_times": {"this_property": ["r²SCAN single point with band energies, 14 runs (12 atoms, 144 k-points): from 11 s (bands at 48 k-points) to 80 s (bands at 1,873 k-points) on 16 vCPUs (AMD EPYC), summing to 9.4 min.", "BoltzTraP2, band interpolation and Boltzmann transport, 5 runs (12 atoms): from 3 s (9 bands, 48 irreducible k-points) to 26 s (9 bands, 2,044 irreducible k-points) on 4 vCPUs (AMD EPYC), summing to 46 s.", "BoltzTraP2, band interpolation and Boltzmann transport (12 atoms, 9 bands, 5,617 irreducible k-points): 2.2 min on 32 vCPUs (AMD EPYC).", "Together these used 3.7 vCPU-hours."]}}